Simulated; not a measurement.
{"property": "hyperfine couplings of a paramagnetic defect, as ESR and ENDOR would see them", "host": "silicon", "formula": "Si", "defect": "S on a site of Si next to Sb on a site of Si", "symbol": "S_Si–Sb_Si", "charge": 0, "spin_S": "1/2", "method": "Every coupling is calculated by DFT, and not measured, in the plane-wave PAW program VASP 6.6.1 (a patched build), with the tensors as in Szász, Hornos, Marsman and Gali (Phys. Rev. B 88, 075202). Each is under its method's name: the screened hybrid HSE06; DD-PBE0, an unscreened hybrid with a share of 1/ε∞ = 0.089 of exact exchange (with ε∞ from HSE06 in our DFT code); the meta-GGA r²SCAN; or the GGA PBEsol. With less exact exchange a trapped carrier tends to spread further. The cell has 216 sites, on r²SCAN's lattice from our DFT code, with the Γ point alone, a cutoff of 400 eV and the PAW files S_GW, Sb_d_GW and Si_GW. The starting structure and the spin came from an earlier search over sites, shapes and spins, in r²SCAN and HSE06 in our DFT code. HSE06 relaxed it at that spin, aiming at forces under 0.05 eV/Å. Each method was then made self-consistent at that one structure and spin, from HSE06's orbitals. To show the one k-point's error, which is probably smaller in the hybrids, PBEsol was also run on a 2×2×2 Monkhorst–Pack mesh. It leaves out the frozen core's polarisation at S, Sb and Si. The calculation is scalar-relativistic, with no spin–orbit coupling, and so has no g shift and no orbital term. It has no vibrations either. Nuclear spins, moments and abundances are from EasySpin's table, after Stone (IAEA INDC(NDS)-0658 and 0650).", "lab_check": "For nuclei other than transition-metal guests' own, the method passed its check against 73 measured couplings of 45 centres: HSE06's median error in a coupling's size was 7%, with 65 within 30%. DD-PBE0's was 7%, r²SCAN's 10% and PBEsol's 19%. HSE06's median error in 16 measured quadrupole couplings' sizes was 8%, and 58 of 71 centres had the point group of their source's model. Signs weren't checked, and many of the measured values were read from abstracts or from others' tables. Another 8 measured centres have no finished calculation.", "known_error": "In tests in HSE06 on a few centres, the largest coupling of the atom with the most spin changed by up to 7% in a cell twice as large (5 centres, in SiC, AlN, Si₃N₄ and HfO₂), by up to 3% with a higher cutoff and finer grids (9 centres), and by under 1% when relaxed further (10). In the first two of those tests, weaker couplings changed by up to 11% and 6%. All of those were at the Γ point. For five more centres in smaller cells of InGaZnO₄, In₂O₃ and ZnO, three of them at a mean-value point, the higher cutoff and finer grids changed none by over 4%. In narrower gaps the spin reaches further, and the errors are larger: for Se⁺ in Si, in PBEsol, 512 sites on a mesh changed the nearest Si's coupling by about 20%, and a weaker one by over a factor of two. Each PAW file was tested on a few small radicals or free ions, against all-electron X2C in PySCF in the same functional, with the coupling's operator by our own code. Each isotope below has VASP's error in a for the worst test with s-like spin, and for the worst with pure p or d spin, whose a comes from polarisation alone, where there was such a test. Those errors are percentages of the all-electron HSE06 value, and a positive one lies on the side away from zero. With p or d spin, much of r²SCAN's and PBEsol's difference from HSE06 in a is this error in the core's treatment, so b and the atoms' spins compare the functionals more fairly. The field gradients weren't tested in that way. Quadrupole couplings of B, Zn, Ga, Ge and In may be somewhat off. Searching 61 defects again, with three times the random moves, found a lower state at 7 of their 183 stable charges (4%).", "definitions": "Couplings are for H = S·A·I, with the state's whole spin S, and include the sign of the isotope's magnetic moment. The isotropic part a is the contact term. The axial part b is half of the dipolar principal value of largest size, so an axial tensor has a + 2b along its axis and a − b across it. At g = 2, 28.0 MHz splits a line by 1 mT. Vzz is the electric field gradient's principal value of largest size, and η is |Vxx − Vyy|/|Vzz|. In the methods other than HSE06, b and Vzz are from the principal values whose axes lie nearest to HSE06's. An atom's spin is the net spin, in electrons, of all the space that is nearer to it than to any other atom, so a vacancy's is shared among its neighbours. The parts by angular momentum are those within its PAW sphere, which misses much of a diffuse orbital and can take in some of a neighbour's. Places are in Å from the defect's middle. They and the axes are in the Cartesian frame of the primitive cell below. A small v is a vacancy.", "notes": ["In HSE06 24% of the net spin lies on the half of the cell's atoms that are furthest from the defect and from its main spins, so the cell is too small for this state, and its couplings would be quite different in a real crystal.", "In PBEsol on the mesh a level is partly filled, or a filled one lies above an empty one, so there the state isn't a gapped ground state at this spin."], "structure_in_HSE06": {"in_words": "One S lies 0.99 Å from a 4-fold site of Si, with 3 Si at 2.31 Å. One Sb lies on a 4-fold site of Si, with 3 Si at 2.54 Å and 1 S at 3.19 Å. Those two atoms are 3.19 Å apart.", "atoms_as_element_x_y_z_spin": ["S -0.92 -0.92 0.92 0.03", "Sb 0.92 0.92 -0.92 0.01", "Si -1.82 1.01 1.82 0.09", "Si -1.82 -1.81 -1.01 0.09", "Si 1.01 -1.82 1.82 0.09", "Si -0.37 2.47 -2.47 0.01", "Si 2.47 -0.37 -2.47 0.01", "Si 2.47 2.47 0.37 0.01", "Si -0.37 -3.14 3.14 0.01", "Si -3.15 -3.14 0.37 0.01", "Si -3.15 -0.37 3.14 0.01"]}, "spin_on_all_atoms_by_element": {"HSE06": {"S": 0.03, "Sb": 0.01, "Si": 0.96}, "DD-PBE0": {"S": 0.03, "Sb": 0.01, "Si": 0.96}, "r²SCAN": {"S": 0.03, "Sb": 0.01, "Si": 0.97}, "PBEsol": {"S": 0.03, "Sb": 0.01, "Si": 0.96}, "PBEsol on the mesh": {"S": 0.03, "Sb": 0.01, "Si": 0.96}}, "isotopes": {"¹²¹Sb": {"I": "5/2", "γ/2π_MHz/T": 10.255, "Q_barn": -0.543, "natural_abundance_percent": 57.21, "tests_on_radicals": {"with s-like spin": {"all_electron_a_in_HSE06_MHz": 2781, "VASP's_error_percent": {"HSE06": 3, "r²SCAN": -2, "PBEsol": 7}}, "with pure p spin": {"all_electron_a_in_HSE06_MHz": -213, "VASP's_error_percent": {"HSE06": 0, "r²SCAN": 128, "PBEsol": -37}}, "VASP's_error_in_b_in_HSE06_percent": 0}}, "³³S": {"I": "3/2", "γ/2π_MHz/T": 3.272, "Q_barn": -0.0678, "natural_abundance_percent": 0.76, "tests_on_radicals": {"with s-like spin": {"all_electron_a_in_HSE06_MHz": 230, "VASP's_error_percent": {"HSE06": 1, "r²SCAN": -3, "PBEsol": 3}}, "with pure p spin": {"all_electron_a_in_HSE06_MHz": 34.3, "VASP's_error_percent": {"HSE06": -1, "r²SCAN": -18, "PBEsol": 18}}, "VASP's_error_in_b_in_HSE06_percent": 0}}, "²⁹Si": {"I": "1/2", "γ/2π_MHz/T": -8.465, "natural_abundance_percent": 4.6832, "tests_on_radicals": {"with s-like spin": {"all_electron_a_in_HSE06_MHz": -416, "VASP's_error_percent": {"HSE06": 1, "r²SCAN": -5, "PBEsol": 2}}, "with pure p spin": {"all_electron_a_in_HSE06_MHz": -145, "VASP's_error_percent": {"HSE06": 3, "r²SCAN": -15, "PBEsol": 8}}, "VASP's_error_in_b_in_HSE06_percent": -1}}}, "about_the_shells": "No symmetry was imposed on the runs. The approximate point group has those of the crystal's operations that keep the nearby atoms within 0.07 Å (0.2 Å in a flexible network, if its bonds match), and the main spins and their couplings within 15%, in HSE06 or on a mesh if one was run. Spins and tensors are averaged over it, since the supercell and its k-point often have less symmetry than the defect. Where they split like nuclei by more than that, the group found is too low. A shell is the nuclei of one element that lie about as far from the defect's middle and whose principal values match within about 5% of the largest, by symmetry or by chance. Its values are their mean, and its place, neighbours and axis are those of one of them. Only the defect's own atoms, those with the most spin and the most strongly coupled are given, and none that lies nearly as close to the defect's image in the next cell. The values are for one frozen structure, whose spin can be gathered on fewer atoms than ESR finds. A real centre that hops or tunnels between like distortions shows their average, and one on another of the host's sites may differ.", "approximate_point_group": "C3v", "shells": [{"nucleus": "¹²¹Sb", "count": 1, "role": "the defect's own", "caution": "Some of these results are doubtful; see the notes after them.", "place_Å": "0.92 0.92 -0.92", "from_the_nearest_atom_with_the_most_spin_Å": 3.87, "neighbours": "3 Si at 2.54 Å", "spin_on_each_atom": {"HSE06": 0.007, "DD-PBE0": 0.008, "r²SCAN": 0.007, "PBEsol": 0.009, "PBEsol on the mesh": 0.007}, "spin_in_its_sphere_in_HSE06": {"s": 0.006, "p": -0.001, "d": 0.001}, "isotropic_a_MHz": {"HSE06": 288, "DD-PBE0": 287, "r²SCAN": 294, "PBEsol": 291, "PBEsol on the mesh": 149}, "axial_b_MHz": {"HSE06": 1.17, "DD-PBE0": 1.06, "r²SCAN": 1.92, "PBEsol": 1.35, "PBEsol on the mesh": 1.13}, "principal_values_in_HSE06_MHz": [291, 287, 287], "axis_of_b_in_HSE06": "0.58 0.58 -0.58", "quadrupole_coupling_eQVzz/h_MHz": {"HSE06": 244, "DD-PBE0": 219, "r²SCAN": 233, "PBEsol": 183, "PBEsol on the mesh": 207}, "η_in_HSE06": 0.0, "notes_on_the_results": {"caution": ["Between the one k-point and the mesh, PBEsol differs by over a third in this shell's largest hyperfine coupling, so every method is rough there."]}}, {"nucleus": "³³S", "count": 1, "role": "the defect's own", "place_Å": "-0.92 -0.92 0.92", "from_the_nearest_atom_with_the_most_spin_Å": 2.31, "neighbours": "3 Si at 2.31 Å", "spin_on_each_atom": {"HSE06": 0.031, "DD-PBE0": 0.032, "r²SCAN": 0.028, "PBEsol": 0.03, "PBEsol on the mesh": 0.034}, "spin_in_its_sphere_in_HSE06": {"s": 0.025, "p": -0.004, "d": 0.003}, "isotropic_a_MHz": {"HSE06": 139, "DD-PBE0": 123, "r²SCAN": 130, "PBEsol": 94.0, "PBEsol on the mesh": 98.9}, "axial_b_MHz": {"HSE06": 2.75, "DD-PBE0": 2.26, "r²SCAN": 2.82, "PBEsol": 1.6, "PBEsol on the mesh": 1.69}, "principal_values_in_HSE06_MHz": [144, 136, 136], "axis_of_b_in_HSE06": "0.58 0.58 -0.58", "quadrupole_coupling_eQVzz/h_MHz": {"HSE06": 28.3, "DD-PBE0": 26.9, "r²SCAN": 27.2, "PBEsol": 24.6, "PBEsol on the mesh": 26.3}, "η_in_HSE06": 0.0}, {"nucleus": "²⁹Si", "count": 3, "role": "the one with the most spin in HSE06", "place_Å": "1.01 -1.82 1.82", "neighbours": "1 S at 2.31 Å and 3 Si at 2.33 to 2.35 Å", "spin_on_each_atom": {"HSE06": 0.09, "DD-PBE0": 0.084, "r²SCAN": 0.091, "PBEsol": 0.069, "PBEsol on the mesh": 0.066}, "spin_in_its_sphere_in_HSE06": {"s": 0.003, "p": 0.028, "d": 0.001}, "isotropic_a_MHz": {"HSE06": -27.3, "DD-PBE0": -22.7, "r²SCAN": -33.6, "PBEsol": -17.0, "PBEsol on the mesh": -25.1}, "axial_b_MHz": {"HSE06": -9.07, "DD-PBE0": -8.69, "r²SCAN": -9.46, "PBEsol": -7.14, "PBEsol on the mesh": -6.66}, "principal_values_in_HSE06_MHz": [-45.4, -18.4, -18.0], "axis_of_b_in_HSE06": "0.58 -0.57 0.57"}, {"nucleus": "²⁹Si", "count": 6, "place_Å": "-0.35 5.08 5.79", "from_the_nearest_atom_with_the_most_spin_Å": 5.87, "neighbours": "4 Si at 2.36 to 2.37 Å", "spin_on_each_atom": {"HSE06": 0.008, "DD-PBE0": 0.008, "r²SCAN": 0.008, "PBEsol": 0.007, "PBEsol on the mesh": 0.008}, "spin_in_its_sphere_in_HSE06": {"s": 0.002, "p": 0.001}, "isotropic_a_MHz": {"HSE06": -20.7, "DD-PBE0": -19.9, "r²SCAN": -19.5, "PBEsol": -19.8, "PBEsol on the mesh": -16.6}, "axial_b_MHz": {"HSE06": -0.46, "DD-PBE0": -0.43, "r²SCAN": -0.49, "PBEsol": -0.33, "PBEsol on the mesh": -0.37}, "principal_values_in_HSE06_MHz": [-21.6, -20.4, -20.0], "axis_of_b_in_HSE06": "0.85 0.42 0.32"}, {"nucleus": "²⁹Si", "count": 3, "place_Å": "-5.82 -5.82 0.36", "from_the_nearest_atom_with_the_most_spin_Å": 5.83, "neighbours": "4 Si at 2.34 to 2.36 Å", "spin_on_each_atom": {"HSE06": 0.005, "DD-PBE0": 0.005, "r²SCAN": 0.005, "PBEsol": 0.005, "PBEsol on the mesh": 0.005}, "spin_in_its_sphere_in_HSE06": {"s": 0.002, "p": 0.001}, "isotropic_a_MHz": {"HSE06": -20.0, "DD-PBE0": -19.8, "r²SCAN": -19.3, "PBEsol": -20.8, "PBEsol on the mesh": -15.8}, "axial_b_MHz": {"HSE06": -0.36, "DD-PBE0": -0.39, "r²SCAN": -0.42, "PBEsol": -0.41, "PBEsol on the mesh": -0.26}, "principal_values_in_HSE06_MHz": [-20.7, -19.7, -19.5], "axis_of_b_in_HSE06": "0.70 0.70 -0.13"}, {"nucleus": "²⁹Si", "count": 3, "place_Å": "-4.45 1.01 -1.01", "from_the_nearest_atom_with_the_most_spin_Å": 3.86, "neighbours": "4 Si at 2.35 to 2.36 Å", "spin_on_each_atom": {"HSE06": 0.01, "DD-PBE0": 0.01, "r²SCAN": 0.011, "PBEsol": 0.01, "PBEsol on the mesh": 0.01}, "spin_in_its_sphere_in_HSE06": {"s": 0.002, "p": 0.001}, "isotropic_a_MHz": {"HSE06": -18.9, "DD-PBE0": -17.2, "r²SCAN": -18.2, "PBEsol": -15.4, "PBEsol on the mesh": -13.0}, "axial_b_MHz": {"HSE06": -0.74, "DD-PBE0": -0.68, "r²SCAN": -0.83, "PBEsol": -0.56, "PBEsol on the mesh": -0.58}, "principal_values_in_HSE06_MHz": [-20.4, -18.3, -18.1], "axis_of_b_in_HSE06": "0.76 0.46 -0.46"}, {"nucleus": "²⁹Si", "count": 6, "place_Å": "-1.71 -4.41 -3.70", "from_the_nearest_atom_with_the_most_spin_Å": 3.75, "neighbours": "4 Si at 2.35 to 2.37 Å", "spin_on_each_atom": {"HSE06": 0.013, "DD-PBE0": 0.013, "r²SCAN": 0.013, "PBEsol": 0.012, "PBEsol on the mesh": 0.01}, "spin_in_its_sphere_in_HSE06": {"s": 0.002, "p": 0.001, "d": 0.001}, "isotropic_a_MHz": {"HSE06": -16.1, "DD-PBE0": -15.2, "r²SCAN": -16.0, "PBEsol": -13.0, "PBEsol on the mesh": -10.7}, "axial_b_MHz": {"HSE06": -0.75, "DD-PBE0": -0.7, "r²SCAN": -0.82, "PBEsol": -0.59, "PBEsol on the mesh": -0.42}, "principal_values_in_HSE06_MHz": [-17.6, -15.9, -14.8], "axis_of_b_in_HSE06": "0.95 -0.02 0.31"}, {"nucleus": "²⁹Si", "count": 3, "place_Å": "-5.80 -0.36 0.36", "from_the_nearest_atom_with_the_most_spin_Å": 4.46, "neighbours": "4 Si at 2.36 Å", "spin_on_each_atom": {"HSE06": 0.002, "DD-PBE0": 0.002, "r²SCAN": 0.002, "PBEsol": 0.003, "PBEsol on the mesh": 0.003}, "spin_in_its_sphere_in_HSE06": {"s": 0.001}, "isotropic_a_MHz": {"HSE06": -13.9, "DD-PBE0": -14.1, "r²SCAN": -13.4, "PBEsol": -16.5, "PBEsol on the mesh": -11.6}, "axial_b_MHz": {"HSE06": 0.05, "DD-PBE0": 0.04, "r²SCAN": 0.06, "PBEsol": 0.03, "PBEsol on the mesh": -0.01}, "principal_values_in_HSE06_MHz": [-14.0, -13.9, -13.8], "axis_of_b_in_HSE06": "-0.56 0.58 -0.58"}], "agreement_between_methods": {"about": "Each is against HSE06. The overlap is 1 − Σ|s − s′|/Σ(|s| + |s′|) over all atoms, and is 1 where their spins are the same. The counts and the mean are over the shells above that have a principal value of 5 MHz or more in HSE06, and the mean is of the changes' sizes, in the principal value whose axis lies nearest to that of HSE06's largest.", "DD-PBE0": {"overlap_of_the_atoms'_spins": 0.98, "shells_with_the_same_sign_of_a": "8 of 8", "same_strongest_shell": true, "mean_change_in_the_largest_principal_value_percent": 5}, "r²SCAN": {"overlap_of_the_atoms'_spins": 0.97, "shells_with_the_same_sign_of_a": "8 of 8", "same_strongest_shell": true, "mean_change_in_the_largest_principal_value_percent": 5}, "PBEsol": {"overlap_of_the_atoms'_spins": 0.92, "shells_with_the_same_sign_of_a": "8 of 8", "same_strongest_shell": true, "mean_change_in_the_largest_principal_value_percent": 16}}, "host_crystal": {"space_group": "Fd-3m", "primitive_cell_Å": ["0.0000 2.7221 -2.7221", "-2.7221 -2.7221 0.0000", "0.0000 2.7221 2.7221"], "supercell_matrix": [[-3, -6, -3], [-3, 0, 3], [-3, 0, -3]], "nearest_image_Å": 16.3}, "run_times": ["a rough start in PBEsol or PBEsol+U, an HSE06 relaxation, and the couplings in HSE06 and then in the three other methods, and in PBEsol on a mesh, in VASP (216 atoms): 8,361 s on 32 vCPUs (Intel Xeon)."]}